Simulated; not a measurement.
{"formula": "C11H15ClN4", "space_group": "P2_1", "property": "relaxed structure and formation energy", "method": {"name": "r²SCAN+rVV10", "program": "dft", "known_error": "On molecular and organic crystals with hydrogen in our tests, none with a Hubbard U, it put 14 formation energies 0.1 eV per atom below their measured enthalpies, and made volumes 5% too small, on average. Its competing phases and elements may have used any of our builds. Put on one zero, their energies agreed within 0.13 meV per atom in nine of ten, but about one magnetic run in fifty ended in another state."}, "notes": ["The hull is built from a list of measured and predicted phases of these elements, in the same method. Most of those were relaxed by a learned potential and then loosely by DFT, which in a few left the potential's cell as it was.", "The formation energy leaves out zero-point energy, which matters with so much hydrogen.", "The cohesive energy is relative to free atoms, and not to free molecules.", "An organic compound can lie far above the hull and still keep, since its bonds change only over high barriers.", "The groups are judged by their atoms' distances, and leave out bonds to metals.", "A label such as C1 counts that element's sites, in the structure's order.", "The formation energy is relative to graphite, H₂ molecules, N₂ molecules and Cl₂ molecules.", "Our list of phases has no other structure of this formula, so none was compared.", "In a crystal of molecules, the gap in r²SCAN+rVV10 was typically 35 to 45% narrower than by G₀W₀ in our tests."], "structure": {"cell": {"a": 5.146, "b": 11.318, "c": 10.232, "beta": 98.73}, "sites": [["C", "2a", -0.0082, 0, 0.3758], ["C", "2a", 0.0128, 0.5546, 0.1697], ["C", "2a", 0.0106, 0.8478, 0.9255], ["C", "2a", 0.0505, 0.4396, 0.8595], ["C", "2a", 0.0368, 0.1327, 0.3737], ["C", "2a", 0.1086, 0.1376, 0.7505], ["C", "2a", 0.1304, 0.9354, 0.8391], ["C", "2a", 0.3043, 0.8289, 0.1443], ["C", "2a", 0.3012, 0.8711, 0.2685], ["C", "2a", 0.331, 0.1621, 0.3909], ["C", "2a", 0.3796, 0.2881, 0.3974], ["H", "2a", -0.0048, 0.0934, 0.9288], ["H", "2a", 0.0494, 0.6716, 0.5451], ["H", "2a", 0.0658, 0.669, 0.719], ["H", "2a", 0.0845, 0.7594, 0.9106], ["H", "2a", 0.0988, 0.9602, 0.4652], ["H", "2a", 0.1191, 0.8973, 0.7404], ["H", "2a", 0.2034, 0.3453, 0.0967], ["H", "2a", 0.2163, 0.4807, 0.6273], ["H", "2a", 0.2192, 0.5438, 0.2136], ["H", "2a", 0.2311, 0.4884, 0.8925], ["H", "2a", 0.338, 0.9488, 0.8778], ["H", "2a", 0.4164, 0.1289, 0.3057], ["H", "2a", 0.4323, 0.1222, 0.4822], ["H", "2a", 0.4363, 0.7698, 0.1035], ["H", "2a", 0.4316, 0.8555, 0.3592], ["N", "2a", 0.0828, 0.8722, 0.0668], ["N", "2a", 0.0796, 0.9397, 0.2637], ["N", "2a", 0.2077, 0.2017, 0.6853], ["N", "2a", 0.4176, 0.3888, 0.4025], ["Cl", "2a", 0.4725, 0.1365, 0.075]], "relaxed_in": "r²SCAN+rVV10", "before_relaxation": {"source": "a measured one from the Crystallography Open Database", "space_group": "P2_1", "cell": {"a": 5.281, "b": 11.488, "c": 10.521, "beta": 98.96}, "sites": [["C", "2a", 0.0013, 0, 0.3705], ["C", "2a", 0.0064, 0.5563, 0.166], ["C", "2a", 0.0066, 0.8505, 0.9259], ["C", "2a", 0.0397, 0.4416, 0.8595], ["C", "2a", 0.0504, 0.132, 0.3717], ["C", "2a", 0.1121, 0.138, 0.7508], ["C", "2a", 0.125, 0.9377, 0.8419], ["C", "2a", 0.3018, 0.8307, 0.141], ["C", "2a", 0.3039, 0.8714, 0.2622], ["C", "2a", 0.337, 0.1593, 0.391], ["C", "2a", 0.3814, 0.2867, 0.3994], ["H", "2a", 0.006, 0.0895, 0.9216], ["H", "2a", 0.0271, 0.6681, 0.558], ["H", "2a", 0.033, 0.6661, 0.7107], ["H", "2a", 0.0613, 0.7707, 0.9069], ["H", "2a", 0.0941, 0.9655, 0.4507], ["H", "2a", 0.1144, 0.9054, 0.7539], ["H", "2a", 0.1825, 0.354, 0.0954], ["H", "2a", 0.1841, 0.4858, 0.6312], ["H", "2a", 0.1903, 0.5465, 0.201], ["H", "2a", 0.1943, 0.4826, 0.8879], ["H", "2a", 0.3087, 0.948, 0.8772], ["H", "2a", 0.4129, 0.1273, 0.3181], ["H", "2a", 0.4224, 0.1217, 0.471], ["H", "2a", 0.4259, 0.781, 0.1129], ["H", "2a", 0.4293, 0.8557, 0.3352], ["N", "2a", 0.0848, 0.8751, 0.0662], ["N", "2a", 0.0847, 0.9415, 0.2588], ["N", "2a", 0.204, 0.2008, 0.6853], ["N", "2a", 0.4212, 0.3869, 0.4083], ["Cl", "2a", 0.4829, 0.1382, 0.0779]]}}, "values": {"formation_energy_eV_per_atom": -0.088, "energy_above_hull_meV_per_atom": 210, "cohesive_energy_eV_per_atom": 4.62, "band_gap_eV": 4.42, "gap_is_direct": true, "least_direct_gap_eV": 4.42, "density_g_per_cm3": 1.35, "volume_Å3_per_atom": 9.5, "magnetic_order": "none", "covalent_groups_of_non_metals_per_formula_unit": {"C11H15N4": 1}, "dimensions_of_bonding": 0, "is_polar": true, "nearest_neighbours_Å": {"C–H": 1.07, "C–N": 1.16, "H–Cl": 2.26}, "neighbours": {"C1 and C3": "2 H at 1.09 Å (108° apart), 1 N at 1.46 Å and 1 C at 1.52 Å (N–C–C 113°)", "C2, C5, C7 and C10": "2 H at 1.09 to 1.10 Å (108 to 110° apart) and 2 C at 1.45 to 1.53 Å (C–C–C 111 to 112°)", "C4": "1 H at 1.09 Å and 2 N at 1.33 and 1.34 Å (N–C–N 108°)", "C6 and C11": "1 N at 1.16 Å and 1 C at 1.45 Å (N–C–C 178 to 180°)", "C8 and C9": "1 H at 1.07 to 1.08 Å, 1 C at 1.36 Å and 1 N at 1.37 to 1.38 Å (C–C–N 107°)", "H1, H2, H3, H4, H5, H6, H7, H8, H9, H10, H11, H12, H13, H14 and H15": "1 C at 1.07 to 1.10 Å", "N1 and N2": "3 C at 1.33 to 1.46 Å", "N3 and N4": "1 C at 1.16 Å", "Cl": "1 H at 2.26 Å"}, "lowest_mixture_of_other_formulas": [{"formula": "NH3", "space_group": "P2_13", "share_of_atoms": 0.387, "formation_energy_eV_per_atom": -0.365, "structure_is_from": "the Materials Project"}, {"formula": "C", "share_of_atoms": 0.339}, {"formula": "NH4Cl", "space_group": "P-43m", "share_of_atoms": 0.194, "formation_energy_eV_per_atom": -0.706, "structure_is_from": "the Materials Project"}, {"formula": "CH4", "space_group": "I-43m", "share_of_atoms": 0.081, "formation_energy_eV_per_atom": -0.258, "structure_is_from": "the Materials Project"}], "energy_above_that_mixture_meV_per_atom": 210}, "measured": ["Measured at 140 K: a = 5.281 Å, b = 11.488 Å, c = 10.521 Å and β = 98.96° (Fei et al., Organometallics, 2007; COD 4072690). The relaxed volume is 6.6% smaller. In the measured cell, the relaxed fractional coordinates put every atom but H within 0.09 Å of its measured place, and every H within 0.26 Å. A measured place of H is often rough, above all where it was found with X-rays, which hardly see H and put it too near the atom that it is bonded to."], "notes_on_the_results": {"notes": ["DFT reaches this structure both by itself and after a learned potential has taken the relaxation's first steps. No distortion of lower symmetry was looked for, except any that an order of spins or orbitals brings, so the crystal may be unstable against one.", "Its volume ends 7% smaller than in the measured structure from which it began. The calculation leaves out thermal and zero-point expansion.", "The strongest bonds, judged by their lengths, form separate C₁₁H₁₅N₄ groups and single Cl atoms, and the shortest contact between those is H–H at 2.20 Å. That joins two of one kind of part, and not parts of different kinds. Between atoms other than H it is C–N at 3.15 Å.", "No moments survive from a start with parallel spins.", "The band gap is direct, at the zone-boundary point k = (0.5, 0, 0). The valence bands are as high at the zone-boundary point k = (0.5, 0, −0.5), to within 0.01 eV. Here k is in the reciprocal axes of the conventional cell."]}, "run_times": {"relaxation_and_ground_state": ["The learned potential PET-MAD, first guess at the structure, which DFT may not use (62 atoms): 38 s on 4 vCPUs (AMD EPYC).", "r²SCAN+rVV10 single point, 2 runs (62 atoms, 20 k-points, spin-polarised): 11 to 24 s each on 16 vCPUs.", "r²SCAN+rVV10 relaxation, 3 runs (62 atoms): from 14 s (12 k-points, 10 steps) to 29 s (20 k-points, 11 steps) on 16 vCPUs (AMD EPYC), summing to 68 s.", "r²SCAN+rVV10 single point with band energies, 2 runs (62 atoms, 20 k-points): 14 s (bands at 11 k-points) and 32 s (bands at 55 k-points) on 16 vCPUs (AMD EPYC).", "Together these used 42 vCPU-minutes."]}}